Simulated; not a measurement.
{"formula": "Ba4CaTa3O12", "space_group": "Im-3m", "property": "Bader charges", "method": {"name": "r²SCAN, with Bader's analysis of the density", "program": "our DFT code", "known_error": "In our tests on over 100 crystals, our DFT code's and VASP's mean charges of an element differed by 0.01 e in the median, and by about 0.3 e at most, in perchlorates, where our DFT code's match a calculation with all the electrons."}, "notes": ["A Bader charge is not an oxidation state: in a salt it's usually smaller, and in an alloy it also counts how the atoms share the space.", "Our own script averages the atoms' charges, and gives any maximum of the density on a bond between two like atoms of a non-metal or metalloid to those atoms.", "Electrons between the atoms, as in an electride, count as an atom's unless the density has a maximum there.", "The values leave out spin–orbit coupling."], "caution": "The crystal's structure or ground state is in some doubt; see the notes after the results.", "values": {"mean_charges_e": {"Ba": 1.58, "Ca": 1.54, "Ta": 2.85, "O": -1.37}, "mean_basin_volumes_Å3": {"Ba": 22.2, "Ca": 10.3, "Ta": 9.4, "O": 13.4}}, "structure": {"cell": {"a": 8.318}, "sites": [["Ba", "8c", 0.25, 0.25, 0.25], ["Ca", "2a", 0, 0, 0], ["Ta", "6b", 0, 0.5, 0.5], ["O", "12d", 0.25, 0, 0.5], ["O", "12e", 0.2684, 0, 0]], "relaxed_in": "r²SCAN", "starting_structure": "a calculated one from the Alexandria database"}, "ground_state": {"method": "r²SCAN", "program": "our DFT code", "energy_above_hull_meV_per_atom": 50, "magnetic_order": "none"}, "notes_on_the_results": {"notes": ["The remaining notes are on the crystal's structure and ground state.", "The ground state's Fermi level lies about 0.3 eV above a gap of about 3.7 eV, with 1 electron between them for every 20 atoms. A functional without exact exchange, or a high symmetry, can spread out a carrier that the real crystal traps."]}, "run_times": {"this_property": ["Our DFT code, r²SCAN single point with Bader charges (20 atoms, 7×7×7 k-mesh): 37 s on 4 vCPUs (Intel Xeon)."]}}